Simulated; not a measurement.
{"formula": "KVOF4", "space_group": "P2_1/c", "property": "electronic permittivity and Born charges", "method": {"name": "HSE06 perturbation theory, with the ions held, on the structure from r²SCAN", "program": "dft", "known_error": "In our tests of HSE06 on 19 crystals without moments, the electronic permittivity was typically 2% from the measured one, and at worst 35% too low."}, "notes": ["The indices and the reflectance, at normal incidence, hold well below the gap and above the vibrations, and the polarisability is by Clausius and Mossotti's relation. A single permittivity is a mean over directions, and the single index and the reflectance follow from the mean electronic permittivity. The principal indices are listed lowest first, and the birefringence is their spread.", "Tensors have x along a and y in the plane of a and b, and a Born tensor is that of the atom at its site's listed position, with a row for each direction of the field. An element's sites are numbered in the structure's order.", "The structure's stability wasn't tested in HSE06.", "The remaining notes are on the crystal's structure and ground state.", "In a chromate or an alkali metal's vanadate, the gap in r²SCAN can be too wide, as four were by 15 to 23% in our tests."], "structure": {"cell": {"a": 5.516, "b": 13.474, "c": 5.453, "beta": 95.6}, "sites": [["K", "4e", 0.2284, 0.1196, 0.0134], ["V", "4e", 0.2924, 0.6452, 0.977], ["O", "4e", 0.2122, 0.5837, 0.2001], ["F", "4e", 0.0261, 0.7181, 0.8822], ["F", "4e", 0.2108, 0.5639, 0.7185], ["F", "4e", 0.396, 0.1078, 0.5322], ["F", "4e", 0.4226, 0.7434, 0.6424]], "relaxed_in": "r²SCAN", "starting_structure": "a calculated one from the Materials Project"}, "values": {"electronic_permittivity": 2.27, "refractive_index": 1.51, "principal_refractive_indices": [1.494, 1.501, 1.523], "birefringence": 0.029, "reflectance_below_the_gap": 0.041, "electronic_polarisability_Å3_per_formula_unit": 7.15, "electronic_permittivity_tensor": [[2.23, 0, 0.01], [0, 2.25, 0], [0.01, 0, 2.32]], "born_charges_e": [{"site": "K", "mean": 1.29, "tensor": [[1.31, -0.05, 0], [0, 1.23, -0.01], [0.05, -0.06, 1.33]]}, {"site": "V", "mean": 3.81, "tensor": [[3.69, -0.28, 0.27], [-0.13, 3.87, 0.16], [0.2, 0.33, 3.87]]}, {"site": "O", "mean": -0.93, "tensor": [[-0.62, -0.21, 0.34], [-0.26, -0.87, 0.54], [0.39, 0.54, -1.31]]}, {"site": "F1", "mean": -1.0, "tensor": [[-1.31, 0.52, -0.35], [0.57, -0.98, 0.16], [-0.38, 0.19, -0.72]]}, {"site": "F2", "mean": -1.07, "tensor": [[-0.65, -0.06, -0.21], [-0.09, -1.09, -0.6], [-0.22, -0.67, -1.47]]}, {"site": "F3", "mean": -0.99, "tensor": [[-1.7, -0.32, 0.03], [-0.38, -0.69, 0.06], [0.07, 0.08, -0.59]]}, {"site": "F4", "mean": -1.1, "tensor": [[-0.72, 0.21, -0.09], [0.26, -1.47, 0.65], [-0.12, 0.7, -1.1]]}]}, "ground_state": {"method": "r²SCAN", "program": "dft", "energy_above_hull_meV_per_atom": 0, "magnetic_order": "none"}, "run_times": {"this_property": ["HSE06 single point (28 atoms, 8 k-points): 29 s on 16 vCPUs (Intel Xeon).", "HSE06 DFPT permittivity and Born charges with their ground state (28 atoms, 8 k-points, further k-points of its own for the field's response): 3.9 min on 16 vCPUs (Intel Xeon).", "Together these used 70 vCPU-minutes."]}}